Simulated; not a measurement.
{"formula": "WIr", "space_group": "Pmma", "property": "surface energy and work function", "of": {"face": "(1 0 1)", "termination": "W, with Ir at 1.14 Å beneath it as cut"}, "method": {"name": "r²SCAN on a slab", "program": "dft", "known_error": "In our r²SCAN tests, work functions were 0.2 eV too low on average and up to 0.7 (37 faces of 16 crystals), and five elements' mean surface energies within 21% of measurement; compounds' are untested."}, "notes": ["The surface stress is rough: in our test on one face of a metal, it went from 0.8 to 1.9 N/m with the mesh and the thickness.", "The cut breaks 44.0 W–Ir (2.72 to 2.80 Å), 5.5 Ir–Ir (2.81 Å) and 5.5 W–W (2.78 Å) bonds per nm², for the two new faces together.", "The slab is bare and stoichiometric. A learned potential (PET-OMat) chose its cut and starting positions, from which r²SCAN relaxed it. A reconstruction may have been missed, and no other thickness was tried.", "The values leave out spin–orbit coupling."], "values": {"surface_energy_J_per_m2": 3.47, "work_function_eV": 4.6, "tensile_surface_stress_averaged_over_directions_N_per_m": 1.3, "outer_atoms_move_out_from_slab_middle_A": {"W": -0.25}}, "structure": {"cell": {"a": 4.456, "b": 2.766, "c": 4.827}, "sites": [["W", "2e", 0.25, 0, 0.1724], ["Ir", "2f", 0.25, 0.5, 0.6768]], "relaxed_in": "r²SCAN", "starting_structure": "a measured one from the Crystallography Open Database", "slab": {"atoms": 20, "thickness_A": 16.4, "surface_cell": {"a": 2.77, "b": 6.57, "gamma": 90.0}}}, "ground_state": {"method": "r²SCAN", "program": "dft", "energy_above_hull_meV_per_atom": 0, "magnetic_order": "none"}, "run_times": {"this_property": ["The learned potential PET-OMat, screening and relaxations of candidate slabs, 3 runs (at most 112 atoms): from 31 s (1 face) to 51 s (12 faces) on 16 vCPUs, summing to 2.1 min.", "r²SCAN relaxation in a fixed cell, 3 runs (cell with vacuum, 5 steps): from 56 s (12 atoms, 126 k-points) to 81 s (20 atoms, 84 k-points) on 16 vCPUs (AMD EPYC), summing to 3.4 min.", "r²SCAN single point, 3 runs (cell with vacuum): from 18 s (12 atoms, 260 k-points) to 38 s (16 atoms, 240 k-points) on 16 vCPUs, summing to 85 s.", "r²SCAN single point, 3 runs (4 atoms): from 12 s (3,640 k-points) to 34 s (3,600 k-points) on 4 vCPUs (AMD EPYC), summing to 66 s.", "Together these used 1.9 vCPU-hours.", "These runs were for 3 cuts of its faces together."]}}